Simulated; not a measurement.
{"formula": "Ge(TeO3)2", "space_group": "P2_1/c", "property": "vacancy", "of": {"defect": "O vacancy", "site": ["O", "4e", 0.2742, 0.7076, 0.588], "charge": 0}, "method": {"name": "r²SCAN supercell, relaxed in a fixed cell", "program": "dft", "known_error": "In 25 pure metals the vacancy's energy was 0.3 eV from the measured one on average and up to 1.1 eV off, and O's in twelve oxides 0.8 eV and up to 1.9; no alloy or metallic compound was checked, and of magnetic compounds only two oxides, whose O vacancies were 0.3 and 0.9 eV too high."}, "notes": ["It is in a supercell of 72 atoms that repeats every 10.5 Å.", "In the compound the chemical potential of O is at most its element's, and wherever it is lower, the vacancy costs less by as much.", "Only the neutral defect was calculated, though in a crystal with a gap a charged one may cost less.", "An element's sites are numbered in the order in which the structure lists them.", "The values leave out spin–orbit coupling.", "The remaining notes are on the crystal's structure and ground state.", "The gap in r²SCAN is typically 20 to 30% too narrow, by our tests."], "values": {"formation_energy_with_its_atom_put_in_its_element_eV": 3.25, "the_same_with_no_atom_moved_eV": 3.62, "element_as": "O₂ molecules", "change_of_net_moment_muB": 0.0}, "structure": {"cell": {"a": 5.249, "b": 7.129, "c": 8.955, "beta": 124.51}, "sites": [["Ge", "2a", 0, 0, 0], ["Te", "4e", 0.3, 0.1565, 0.7804], ["O", "4e", 0.1867, 0.0877, 0.2383], ["O", "4e", 0.2742, 0.7076, 0.588], ["O", "4e", 0.2882, 0.1477, 0.9887]], "relaxed_in": "r²SCAN", "starting_structure": "a measured one from the Crystallography Open Database"}, "ground_state": {"method": "r²SCAN", "program": "dft", "energy_above_hull_meV_per_atom": 0, "magnetic_order": "none"}, "notes_on_the_results": {"notes": ["Of the sites that DFT relaxed, the cheapest is O2.", "Relaxing moves the nearest atoms: 1 Te by 0.21 Å inwards; 1 Ge by 0.09 Å outwards.", "The crystal's gap in r²SCAN is 4.48 eV, and the vacancy leaves 2.0 electrons in it, about 1.9 eV above the valence band.", "A learned potential (PET-OMat) gave DFT its first guesses, and found no other low minimum by pushing the atoms around this vacancy. Also relaxed: O1, 0.11 eV higher (its largest move is O's 0.31 Å and its highest filled level lies about 1.7 eV above the valence band); O3, 0.29 eV higher (its largest move is Te's 0.24 Å and its highest filled level lies about 1.8 eV above the valence band)."]}, "run_times": {"this_property": ["The learned potential PET-OMat, relaxations of a supercell with a vacancy (71 atoms, 3 defect positions): 2.3 min on 16 vCPUs (AMD EPYC).", "r²SCAN relaxation in a fixed cell, 5 runs (9 k-points): from 37 s (72 atoms, 5 steps) to 58 s (71 atoms, 8 steps) on 16 vCPUs (AMD EPYC), summing to 3.7 min.", "r²SCAN single point, 13 runs (71 atoms): from 19 s (9 k-points) to 41 s (18 k-points) on 16 vCPUs (AMD EPYC), summing to 7.2 min.", "r²SCAN single point, 2 runs (18 atoms): 13 s (36 k-points) and 18 s (72 k-points) on 4 vCPUs (Intel Xeon).", "Together these used 3.6 vCPU-hours.", "Its runs, timed or not, include those on the perfect crystal, but not any shared ones behind its element's energy."]}}